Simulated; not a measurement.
{"formula": "K3Na3MgCl8", "space_group": "R-3m", "property": "refractive index and optical absorption", "method": {"name": "r²SCAN+rVV10 by independent particles, moved to HSE06's gap, without excitons, local fields, phonons or spin–orbit coupling", "program": "dft", "known_error": "In our tests on 54 crystals with direct gaps over 1.2 eV, it missed the refractive index measured below the gap by 3% on average, while Abbe numbers were about a quarter too high, and absorption near the edge was often only half the measured."}, "notes": ["The onsets rest on HSE06's gap, which is too narrow in such halides, and leave out excitons, which lower a real edge and so take back part of that error. In our tests on five, that gap lay from 1.5 eV under the measured edge of absorption to 0.3 above it.", "The remaining notes are on the crystal's structure and ground state.", "The gap of a halide in r²SCAN+rVV10 is typically 25 to 35% too narrow, by our tests."], "structure": {"cell": {"a": 8.043, "c": 21.244}, "sites": [["K", "9d", 0.5, 0, 0.5], ["Na", "9e", 0.5, 0, 0], ["Mg", "3a", 0, 0, 0], ["Cl", "6c", 0, 0, 0.2603], ["Cl", "18h", 0.1512, 0.8488, 0.067]], "relaxed_in": "r²SCAN+rVV10", "starting_structure": "a calculated one from the Alexandria database"}, "values": {"refractive_index_at_long_wavelengths": 1.57, "electronic_permittivity": 2.45, "refractive_index_at_589_nm": 1.58, "refractive_index_at_589_nm_by_polarisation": {"across c": 1.58, "along c": 1.59}, "birefringence_at_long_wavelengths": 0.007, "birefringence_at_589_nm": 0.007, "abbe_number": 51, "onset_of_direct_absorption_at_1_per_μm_eV": 6.5, "onset_above_band_gap_eV": 0.02, "onset_of_direct_absorption_at_10_per_μm_eV": 7.31, "direct_absorption_at_589_nm_per_μm": 0, "efficiency_of_an_ideal_solar_cell_0.5_μm_thick_by_direct_absorption_percent": 0.0}, "ground_state": {"method": "r²SCAN+rVV10", "program": "dft", "energy_above_hull_meV_per_atom": 35, "magnetic_order": "none"}, "notes_on_the_results": {"notes": ["Every transition is moved up by 0.76 eV, which makes the least direct gap 6.47 eV, as in HSE06. That is also its band gap.", "The transition across r²SCAN+rVV10's least direct gap, at Γ, is allowed: its Kane energy 2|p|²/m is 3.99 eV, as a mean over polarisations (6.0 across c and 0.00 along c). That is summed over the 2 transitions within about 0.03 eV of the lowest. Another strong transition lies only 0.09 eV higher, and isn't counted.", "Some polarisation reaches 1 per μm at 6.48 eV, and at 6.57 eV all of them do, a spread of 0.08 eV. By axis, it is first reached at 6.48 eV across c and 6.57 eV along c.", "Up to 13 eV, the mean ε₂, smoothed by 0.1 eV, has peaks of 3.7 at 9.5 eV and 4.7 at 12.1 eV."]}, "run_times": {"this_property": ["HSE06 single point with band energies (15 atoms, 16 k-points, bands at 2 k-points): 29 s on 16 vCPUs (Intel Xeon).", "r²SCAN+rVV10 single point with independent-particle optics (15 atoms, 50 k-points, 138 bands, k·p interpolation between the k-points): 63 s on 4 vCPUs (Intel Xeon).", "r²SCAN+rVV10 single point with independent-particle optics (15 atoms, 50 k-points, 1 k-point for the optics, 45 empty bands): 34 s on 4 vCPUs (Intel Xeon).", "Together these used 14 vCPU-minutes."]}}